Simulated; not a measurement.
{"formula": "BaZrO3", "space_group": "Pm-3m", "property": "the optical frequencies, with the atoms that move in each", "method": {"name": "lattice dynamics at Γ, starting from the crystal as relaxed in r²SCANh", "program": "our DFT code", "run_in": "r²SCANh", "as_run": ["Our DFT code calculated the vibrations at Γ by perturbation theory in r²SCANh, for the relaxed crystal."], "in_general": "The harmonic frequencies at the zone centre of the primitive cell are calculated in the ground state's own method and magnetic order, for a metal or an insulator. They leave out the longitudinal shift, anharmonicity and the rest of the zone, so they can't show that a crystal is stable. Against 15 or more crystals' measurements, r²SCAN's and HSE06's highest frequency was typically 2 or 3% off, more if soft. Our DFT code gives the force constants, or VASP the forces on displaced atoms, from which our own scripts take them. The scripts impose the crystal's symmetry and the acoustic sum rule, and find the modes."}, "notes": ["Our DFT code calculated the vibrations at Γ by perturbation theory in r²SCANh, for the relaxed crystal."], "values": {"lowest_optical_vibration_at_Γ_in_cm⁻¹": 108, "highest_vibration_at_Γ_without_the_longitudinal_shift_in_cm⁻¹": 501}, "structure": {"cell": {"a": 4.196}, "sites": [["Ba", "1a", 0, 0, 0], ["Zr", "1b", 0.5, 0.5, 0.5], ["O", "3c", 0, 0.5, 0.5]], "relaxed_in": "r²SCANh", "starting_structure": "a measured one from the Crystallography Open Database"}, "notes_on_the_results": {"notes": ["Optical vibrations at Γ in cm⁻¹, each with the element that has the largest share of its kinetic energy: 108 (×3, 45% Ba), 205 (×3, 53% Zr), 205 (×3, 100% O), 501 (×3, 99% O). In a polar crystal these are the transverse frequencies.", "Each element's frequency in cm⁻¹, if one of its atoms moved in every primitive cell, all in step, with the other atoms held, as a root mean square over sites and directions: Ba 87, Zr 162 and O 323. The root mean square of all the frequencies at Γ, with the three acoustic ones as zero, is 263 cm⁻¹."]}, "run_times": {"this_calculation": ["Our DFT code, r²SCANh DFPT Γ-point phonons with their ground state (5 atoms, 128 k-points): 78 s on 16 vCPUs (Intel Xeon)."]}}